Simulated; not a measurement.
{"formula": "IrP2", "space_group": "P2_1/c", "property": "self-trapping of a carrier as a small polaron", "of": {"carrier": "hole"}, "method": {"name": "r²SCAN supercell at one k-point, searched from several distortions in PBEsol, with the carrier's self-interaction avoided by taking its energy from an orbital of the distorted, neutral cell and its forces from a run with a twentieth of it", "program": "VASP 6.6.1, with our DFT code for the permittivities", "known_error": "In 34 cases in oxides and halides, of which only three were free holes, it agreed with measurement on whether a carrier traps itself."}, "notes": ["The values leave out spin–orbit coupling."], "caution": "Some of these results are doubtful; see the notes after them.", "values": {"trapping_energy_eV": 0.0}, "structure": {"cell": {"a": 5.771, "b": 5.806, "c": 5.87, "beta": 111.32}, "sites": [["Ir", "4e", 0.2278, 0.0011, 0.2085], ["P", "4e", 0.1654, 0.1235, 0.8119], ["P", "4e", 0.3422, 0.6183, 0.1298]], "relaxed_in": "r²SCAN", "starting_structure": "a calculated one from the Materials Project"}, "ground_state": {"method": "r²SCAN", "program": "our DFT code", "energy_above_hull_meV_per_atom": 0, "magnetic_order": "none"}, "notes_on_the_results": {"notes": ["The supercell has 72 atoms, and its images lie 11.0 Å apart. In that cell, at one mean-value k-point, away from Γ, VASP relaxed seven starting distortions with PBEsol, in which none bound the hole, and then the likeliest of them with r²SCAN. In r²SCAN, at that k-point, the undistorted cell's highest filled orbital is 51% on Ir and 49% on P, counting only what lies within spheres about the atoms.", "No self-trapped hole was found. From the likeliest starting structure it spread too far to count as localised in both functionals, even when the forces that it exerts on the atoms were artificially increased. So the trapping energy is given as 0. A large polaron, wider than the cell, isn't ruled out.", "A starting distortion around a single atom was calculated for Ir and P. Much of the valence-band top lies on Ir.", "The remaining notes are on the crystal's structure and ground state.", "At its size, the gap in r²SCAN is typically 20 to 40% too narrow, by our tests, and can be under half the real one."]}, "run_times": {"this_property": ["Our DFT code, r²SCAN single point (12 atoms, 48 k-points): 7 s on 4 vCPUs (AMD EPYC).", "Our DFT code, r²SCAN DFPT Γ-point phonons, permittivity and Born charges with their ground state (12 atoms, 80 k-points, further k-points of its own for the field's response): 34 s on 16 vCPUs (AMD EPYC)."]}}